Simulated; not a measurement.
{"formula": "ZrO2", "space_group": "Pca2_1", "property": "a dopant's or impurity's charge states, levels and formation energy", "of": {"defect": "Si on O's site", "site": ["O", "4a", 0.1342, 0.4323, 0.3583]}, "series": ["Guests on O's site in ZrO2 (Pca2_1)", "Si on O's site in different crystals"], "results": {"r²SCAN": {"method": {"name": "r²SCAN supercell at one k-point, searched from several starting structures in PBEsol, corrected for its size, and set against HSE06's band edges, with the energies of the states that are stable or nearly so from a larger supercell of 192 atoms", "program": "VASP 6.6.1 for the supercells and the alignment of the band edges, and our DFT code for the host's permittivities, gap in HSE06 and competing phases, with our own scripts for the search, the relaxations and the size correction", "known_error": "As it's run here, against 16 measured levels of s and p elements on a site (12 in Si or Ge), this method was 0.09 eV off on average, or 7% of the gap (34% at worst), where guessing mid-gap is 31% off. That passed our mark. It gave no value for 2 more. The tests of the method as it's run here weren't blind: the calculation, and our rules for which values count, were refined after results on those cases had been seen, though nothing was fitted to them. Formation energies were checked only for 8 interstitial 3d metals in Si, and were 0.43 eV (16%) from measured ones on average, and mostly too low.", "formation_energies": "They are VASP's, all lowered by 0.23 eV, which is our DFT code's difference from it on single points at a charge of +4, each with its own elements. That is because VASP's PAW files here are lighter."}, "values": {"host_band_gap_in_HSE06_eV": 5.5, "stable_charges": [4, 2, 1, 0, -2], "further_charges_may_be_stable": true, "transition_levels": [{"charges": "+4/+2", "above_valence_band_eV": 3.41, "below_conduction_band_eV": 2.09}, {"charges": "+2/+1", "above_valence_band_eV": 3.84, "below_conduction_band_eV": 1.66}, {"charges": "+1/0", "above_valence_band_eV": 3.87, "below_conduction_band_eV": 1.63}, {"charges": "0/-2", "above_valence_band_eV": 4.45, "below_conduction_band_eV": 1.05}], "formation_energy_with_fermi_level_at_valence_band_top_eV": {"+4": -9.09, "+3": -5.43, "+2": -2.28, "+1": 1.56, "0": 5.44, "-1": 10.1, "-2": 14.34}, "formation_energy_with_fermi_level_in_mid_gap_eV": null, "growth_for_these_energies": {"favours_the_defect": "most", "chemical_potentials_from_elements_at_0_K_eV": {"Si": -0.07, "O": -4.64}, "in_equilibrium_with": ["solid ZrSi from the Materials Project", "solid ZrSiO₄ from the Materials Project"]}, "unpaired_electrons": {"+4": 0, "+2": 0, "+1": 1, "0": 0, "-2": 0}}, "bader_charges": {"method": "Bader's partition of r²SCAN's density in our DFT code, on VASP's structures and spins, in units of e. They are usually much smaller than formal charges.", "by_the_cell's_charge": {"+4": {"guest": 2.07, "atom_that_it_replaces": -1.34, "nearest_neighbours": [{"element": "O", "count": 4, "mean_charge": -1.51, "in_the_perfect_crystal": -1.35}]}, "+2": {"guest": 0.76, "atom_that_it_replaces": -1.34, "nearest_neighbours": [{"element": "O", "count": 2, "mean_charge": -1.52, "in_the_perfect_crystal": -1.35}]}, "+1": {"guest": 0.48, "atom_that_it_replaces": -1.34, "nearest_neighbours": [{"element": "O", "count": 2, "mean_charge": -1.5, "in_the_perfect_crystal": -1.35}]}, "0": {"guest": -0.17, "atom_that_it_replaces": -1.34, "nearest_neighbours": [{"element": "O", "count": 1, "mean_charge": -1.53, "in_the_perfect_crystal": -1.35}]}, "−2": {"guest": -1.15, "atom_that_it_replaces": -1.34, "nearest_neighbours": [{"element": "Zr", "count": 6, "mean_charge": 2.46, "in_the_perfect_crystal": 2.69}, {"element": "O", "count": 6, "mean_charge": -1.35, "in_the_perfect_crystal": -1.35}]}}}, "second_code": {"method": "Our DFT code repeated the stable states in r²SCAN as single points on VASP's structures and spins, with its own PAW files and its own energies of the elements. It then searched each for a lower electronic state, with the spin free and the atoms held. The structures, the band edges, any change in a larger supercell and any hydrogen-like estimate are taken from the first calculation, so those aren't checked.", "levels_above_valence_band": {"(+4/+2)": {"VASP_eV": 3.41, "dft_eV": 3.44, "difference_as_percent_of_the_gap": 0.5}, "(+2/+1)": {"VASP_eV": 3.84, "dft_eV": 3.86, "difference_as_percent_of_the_gap": 0.3}, "(+1/0)": {"VASP_eV": 3.87, "dft_eV": 3.89, "difference_as_percent_of_the_gap": 0.3}, "(0/−2)": {"VASP_eV": 4.45, "dft_eV": 4.45, "difference_as_percent_of_the_gap": 0.0}}, "search_by_charge": {"+4": "It found no state more than 0.05 eV lower.", "+2": "It found no state more than 0.05 eV lower.", "+1": "It found no state more than 0.05 eV lower.", "0": "It found no state more than 0.05 eV lower.", "−2": "It found no state more than 0.05 eV lower."}}, "g0w0": {"method": "Our DFT code ran G₀W₀ from r²SCAN, without spin–orbit coupling, on the host's own cell, with a k-mesh of 3×3×3, and on the defect's closed shells, with the supercell's 96 sites and one k-point. A closed shell's quasiparticle gives the level with the atoms held, and our own code corrects that for the cell's size, taking its charge as a point. VASP's energy of the relaxation that follows is added where an electron leaves, and subtracted where one arrives. A level that takes several electrons at once is the mean of its steps. These levels weren't converged in the cell's size or checked against measurements, and a d or f level can depend strongly on the functional from which G₀W₀ starts.", "host's_gap_eV": 5.74, "levels": {"(+4/+2)": {"r²SCAN's_level_as_percent_of_HSE06's_gap": 62, "G₀W₀'s_level_above_its_valence_band_eV": 3.46, "as_percent_of_its_gap": 60, "steps": [{"from_charge": 4, "to_charge": 3, "G₀W₀'s_level_with_the_atoms_held_eV": 4.67, "change_in_a_larger_supercell_eV": -0.17}, {"from_charge": 2, "to_charge": 3, "G₀W₀'s_level_with_the_atoms_held_eV": 2.14, "r²SCAN's_relaxation_energy_eV": 1.08, "change_in_a_larger_supercell_eV": -0.11}]}, "(+2/+1)": {"r²SCAN's_level_as_percent_of_HSE06's_gap": 70, "G₀W₀'s_level_above_its_valence_band_eV": 3.96, "as_percent_of_its_gap": 69, "steps": [{"from_charge": 2, "to_charge": 1, "G₀W₀'s_level_with_the_atoms_held_eV": 4.68, "r²SCAN's_relaxation_energy_eV": 0.7, "change_in_a_larger_supercell_eV": -0.01}]}, "(+1/0)": {"r²SCAN's_level_as_percent_of_HSE06's_gap": 70, "G₀W₀'s_level_above_its_valence_band_eV": 3.88, "as_percent_of_its_gap": 68, "steps": [{"from_charge": 0, "to_charge": 1, "G₀W₀'s_level_with_the_atoms_held_eV": 2.84, "r²SCAN's_relaxation_energy_eV": 1.05, "change_in_a_larger_supercell_eV": -0.01}]}, "(0/−2)": {"r²SCAN's_level_as_percent_of_HSE06's_gap": 81, "G₀W₀'s_level_above_its_valence_band_eV": 4.55, "as_percent_of_its_gap": 79, "steps": [{"from_charge": 0, "to_charge": -1, "G₀W₀'s_level_with_the_atoms_held_eV": 5.5, "r²SCAN's_relaxation_energy_eV": 0.64, "change_in_a_larger_supercell_eV": -0.01}, {"from_charge": -2, "to_charge": -1, "G₀W₀'s_level_with_the_atoms_held_eV": 3.44, "r²SCAN's_relaxation_energy_eV": 0.79, "change_in_a_larger_supercell_eV": 0.02}]}}}}, "HSE06": {"method": {"name": "HSE06 supercell at one k-point, with the atoms relaxed from where r²SCAN left them after a search in PBEsol, and corrected for its size, with r²SCAN's changes of energy in a larger supercell of 192 atoms", "program": "Our DFT code, after the semilocal runs in VASP 6.6.1, with our own scripts for the search, the relaxations and the size correction", "known_error": "As it's run here, against 18 measured levels of s and p elements on a site (13 in Si or Ge), this method was 0.08 eV off on average, or 9% of the gap (36% at worst), and mostly too high, where guessing mid-gap is 32% off. That passed our mark. The tests of the method as it's run here weren't blind: the calculation, and our rules for which values count, were refined after results on those cases had been seen, though nothing was fitted to them."}, "values": {"host_band_gap_eV": 5.53, "stable_charges": [4, 2, 0, -2], "further_charges_may_be_stable": true, "transition_levels": [{"charges": "+4/+2", "above_valence_band_eV": 3.5, "below_conduction_band_eV": 2.03}, {"charges": "+2/0", "above_valence_band_eV": 3.96, "below_conduction_band_eV": 1.57}, {"charges": "0/-2", "above_valence_band_eV": 4.54, "below_conduction_band_eV": 0.99}]}}, "DD-RSH-CAM": {"method": {"name": "DD-RSH-CAM supercell at one k-point, with the atoms relaxed from where r²SCAN left them after a search in PBEsol, and corrected for its size, with r²SCAN's changes of energy in a larger supercell of 192 atoms", "program": "Our DFT code, after the semilocal runs in VASP 6.6.1, with our own scripts for the search, the relaxations and the size correction", "known_error": "As it's run here, against 16 measured levels of s and p elements on a site (13 in Si or Ge), this method was 0.10 eV off on average, or 10% of the gap (42% at worst), and mostly too high, where guessing mid-gap is 31% off. That passed our mark. It gave no value for 2 more. The tests of the method as it's run here weren't blind: the calculation, and our rules for which values count, were refined after results on those cases had been seen, though nothing was fitted to them."}, "values": {"host_band_gap_eV": 6.48, "stable_charges": [4, 2, 0, -2], "further_charges_may_be_stable": true, "transition_levels": [{"charges": "+4/+2", "above_valence_band_eV": 4.21, "below_conduction_band_eV": 2.27}, {"charges": "+2/0", "above_valence_band_eV": 4.63, "below_conduction_band_eV": 1.85}, {"charges": "0/-2", "above_valence_band_eV": 5.16, "below_conduction_band_eV": 1.32}]}}}, "explaining_quantities": {"about": "These are for the first supercell, and the charges that came out stable, except those whose energy is only an estimate. Each functional relaxes from the last one's structure, and stops once it's predicted to gain under 8 meV more (16 in r²SCAN, after its first step), so distances may be a few hundredths of an Å off its own minimum, or still the last one's. One k-point can split bonds that should be equal, by as much as 6% for a soft centre in a narrow gap, and so a splitting of that size doesn't show a real distortion. A guest's move off its site may be false too. Orbitals are Kohn–Sham ones at the supercell's one k-point, which misses the band edges, and count from that functional's own valence-band top with no correction for the cell's charge, so they aren't transition levels. The nearest atoms needn't all be bonded.", "host_band_edges_on_r²SCAN's_structure_with_the_mean_potentials_aligned": {"r²SCAN": {"valence_band_top_eV": 0.0, "conduction_band_bottom_eV": 4.39}, "HSE06": {"valence_band_top_eV": -0.73, "conduction_band_bottom_eV": 4.77}}, "host_static_permittivity_in_r²SCAN_principal_values": [21.9, 27.6, 28.1], "r²SCAN": {"moments_and_shares": "within VASP's atomic spheres", "nearest_atoms_of_the_replaced_atom_Å": {"Zr": [2.04, 2.16, 2.16], "O": [2.54]}, "by_charge": {"+4": {"nearest_atoms_Å": {"O": [1.75, 1.79, 1.87]}, "guest_off_its_site_Å": 1.74, "largest_move_of_a_host_atom_Å": 0.51, "the_cell's_moment_μB": 0, "highest_filled_orbital": {"eV": 1.27, "percent_on_the_guest": 22}, "lowest_empty_orbital": {"eV": 3.88, "percent_on_the_guest": 3}}, "+2": {"nearest_atoms_Å": {"O": [1.73, 1.78, 2.48], "Zr": [2.53]}, "guest_off_its_site_Å": 1.14, "largest_move_of_a_host_atom_Å": 0.38, "the_cell's_moment_μB": 0, "highest_filled_orbital": {"eV": 2.15, "percent_on_the_guest": 25}, "lowest_empty_orbital": {"eV": 3.67, "percent_on_the_guest": 7}}, "+1": {"nearest_atoms_Å": {"O": [1.83, 1.83], "Zr": [2.51, 2.52]}, "guest_off_its_site_Å": 1.04, "largest_move_of_a_host_atom_Å": 0.35, "the_cell's_moment_μB": 1, "moment_on_the_guest_μB": 0.08, "highest_filled_orbital": {"eV": 2.9, "percent_on_the_guest": 12}, "lowest_empty_orbital": {"eV": 4.03, "percent_on_the_guest": 9}}, "0": {"nearest_atoms_Å": {"O": [1.78], "Zr": [2.5, 2.57, 2.61]}, "guest_off_its_site_Å": 0.91, "largest_move_of_a_host_atom_Å": 0.44, "the_cell's_moment_μB": 0, "highest_filled_orbital": {"eV": 2.55, "percent_on_the_guest": 23}, "lowest_empty_orbital": {"eV": 4.27, "percent_on_the_guest": 4}}, "-2": {"nearest_atoms_Å": {"Zr": [2.42, 2.52, 2.57, 2.75, 2.91, 2.93], "O": [2.61, 2.68, 2.75, 2.83, 2.85, 2.94]}, "guest_off_its_site_Å": 0.8, "largest_move_of_a_host_atom_Å": 0.41, "the_cell's_moment_μB": 0, "highest_filled_orbital": {"eV": 2.85, "percent_on_the_guest": 27}, "lowest_empty_orbital": {"eV": 4.41, "percent_on_the_guest": 0}}}}, "HSE06": {"moments_and_shares": "Hirshfeld's and Voronoi's, in our DFT code", "nearest_atoms_of_the_replaced_atom_Å": {"Zr": [2.04, 2.15, 2.16], "O": [2.54]}, "by_charge": {"+4": {"nearest_atoms_Å": {"O": [1.74, 1.78, 1.86]}, "guest_off_its_site_Å": 1.74, "largest_move_of_a_host_atom_Å": 0.52, "the_cell's_moment_μB": 0, "highest_filled_orbital": {"eV": 1.65, "percent_on_the_guest": 35}, "lowest_empty_orbital": {"eV": 4.96, "percent_on_the_guest": 9}}, "+2": {"nearest_atoms_Å": {"O": [1.72, 1.76, 2.48], "Zr": [2.54]}, "largest_move_of_a_host_atom_Å": 0.39, "the_cell's_moment_μB": 0, "highest_filled_orbital": {"eV": 2.65, "percent_on_the_guest": 35}, "lowest_empty_orbital": {"eV": 4.81, "percent_on_the_guest": 18}}, "0": {"nearest_atoms_Å": {"O": [1.78], "Zr": [2.49, 2.58, 2.61]}, "guest_off_its_site_Å": 0.93, "largest_move_of_a_host_atom_Å": 0.46, "the_cell's_moment_μB": 0, "highest_filled_orbital": {"eV": 2.98, "percent_on_the_guest": 34}, "lowest_empty_orbital": {"eV": 5.39, "percent_on_the_guest": 12}}, "-2": {"nearest_atoms_Å": {"Zr": [2.42, 2.53, 2.56, 2.74, 2.9, 2.91], "O": [2.6, 2.69, 2.73, 2.83, 2.83, 2.95]}, "guest_off_its_site_Å": 0.83, "largest_move_of_a_host_atom_Å": 0.41, "the_cell's_moment_μB": 0, "highest_filled_orbital": {"eV": 3.31, "percent_on_the_guest": 38}, "lowest_empty_orbital": {"eV": 5.53, "percent_on_the_guest": 1}}}}, "DD-RSH-CAM": {"moments_and_shares": "Hirshfeld's and Voronoi's, in our DFT code", "nearest_atoms_of_the_replaced_atom_Å": {"Zr": [2.04, 2.13, 2.17], "O": [2.54]}, "by_charge": {"+4": {"nearest_atoms_Å": {"O": [1.74, 1.77, 1.83]}, "guest_off_its_site_Å": 1.76, "largest_move_of_a_host_atom_Å": 0.54, "the_cell's_moment_μB": 0, "highest_filled_orbital": {"eV": 2.02, "percent_on_the_guest": 36}, "lowest_empty_orbital": {"eV": 5.9, "percent_on_the_guest": 9}}, "+2": {"nearest_atoms_Å": {"O": [1.7, 1.74, 2.51], "Zr": [2.53]}, "guest_off_its_site_Å": 1.2, "largest_move_of_a_host_atom_Å": 0.41, "the_cell's_moment_μB": 0, "highest_filled_orbital": {"eV": 3.08, "percent_on_the_guest": 36}, "lowest_empty_orbital": {"eV": 5.74, "percent_on_the_guest": 17}}, "0": {"nearest_atoms_Å": {"O": [1.76], "Zr": [2.5, 2.57, 2.6]}, "guest_off_its_site_Å": 0.95, "largest_move_of_a_host_atom_Å": 0.47, "the_cell's_moment_μB": 0, "highest_filled_orbital": {"eV": 3.36, "percent_on_the_guest": 35}, "lowest_empty_orbital": {"eV": 6.32, "percent_on_the_guest": 12}}, "-2": {"nearest_atoms_Å": {"Zr": [2.43, 2.55, 2.57, 2.76, 2.93, 2.93], "O": [2.63, 2.69, 2.72, 2.81, 2.86, 2.95]}, "guest_off_its_site_Å": 0.85, "largest_move_of_a_host_atom_Å": 0.42, "the_cell's_moment_μB": 0, "highest_filled_orbital": {"eV": 3.66, "percent_on_the_guest": 39}, "lowest_empty_orbital": {"eV": 6.45, "percent_on_the_guest": 2}}}}}, "structure": {"host": {"relaxed_in": "r²SCAN", "relaxed_by": "our DFT code", "cell": {"a": 5.286, "b": 5.072, "c": 5.097}, "sites": [["Zr", "4a", 0.0306, 0.2335, 0], ["O", "4a", 0.1342, 0.4323, 0.3583], ["O", "4a", 0.2294, 0.9637, 0.7512]], "starting_structure": "a calculated one from the Materials Project"}, "defect_in_r²SCAN": {"supercell_vectors_Å": [[10.572, 0.0, 0.0], [5.286, -10.144, 0.0], [5.286, 0.0, -10.195]], "the_16_nearest_atoms_from_the_guest_by_charge_Å": {"+4": [["O", 1.46, -0.46, -0.73], ["O", -0.38, 1.33, 1.07], ["O", 0.32, -1.03, 1.43], ["O", -0.25, 1.33, -1.29], ["Zr", -2.35, 0.64, -0.13], ["Zr", 0.94, -2.49, -0.12], ["Zr", 1.23, 0.56, 2.58], ["O", -2.49, -0.47, 1.67], ["Zr", 1.14, 0.56, -2.8], ["Zr", 0.85, 2.97, -0.13], ["O", 2.17, 1.9, 1.17], ["O", 2.35, 1.86, -1.4], ["O", 2.91, -0.47, 1.74], ["Zr", 3.49, 0.56, -0.07], ["O", 0.2, -1.16, -3.33], ["Zr", -1.58, -2.16, 2.4]], "+2": [["O", -0.88, -1.28, -0.77], ["O", -1.43, 1.07, -0.02], ["O", 1.62, -1.68, -0.84], ["Zr", 0.47, -0.45, -2.44], ["Zr", 0.1, 2.55, 0.57], ["O", -1.25, -1.49, 1.75], ["O", -0.4, 1.39, 2.41], ["Zr", 2.77, -0.51, 0.53], ["Zr", -2.77, -0.52, 0.56], ["Zr", 0.11, -2.86, 0.52], ["Zr", 0.42, -0.45, 2.91], ["O", 1.56, -1.98, 1.79], ["O", -0.51, 1.28, -2.83], ["O", 2.22, 0.53, 2.3], ["O", 2.21, 0.55, -2.85], ["O", 1.66, 3.23, -0.77]], "+1": [["O", -0.94, -1.36, -0.76], ["O", -1.54, 0.99, -0.1], ["Zr", 0.08, 2.45, 0.57], ["Zr", 0.43, -0.6, -2.41], ["O", 1.62, -1.94, -0.87], ["O", -1.28, -1.62, 1.76], ["O", -0.46, 1.27, 2.45], ["Zr", 2.69, -0.66, 0.49], ["Zr", -2.77, -0.64, 0.53], ["Zr", 0.08, -2.93, 0.49], ["Zr", 0.38, -0.56, 2.9], ["O", -0.54, 1.12, -2.86], ["O", 1.52, -2.12, 1.79], ["O", 2.18, 0.4, 2.29], ["O", 2.17, 0.41, -2.86], ["O", 1.65, 3.14, -0.78]], "0": [["O", -1.12, -1.12, -0.82], ["Zr", -0.32, 2.45, 0.4], ["Zr", 0.17, -0.52, -2.51], ["Zr", 2.5, -0.65, 0.33], ["O", -2.2, 1.4, -0.32], ["O", 1.4, -1.97, -1.03], ["O", -1.51, -1.55, 1.63], ["Zr", 0.13, -0.47, 2.77], ["Zr", -0.16, -2.84, 0.37], ["O", -0.74, 1.38, 2.43], ["O", 1.93, 0.46, 2.15], ["Zr", -2.92, -0.42, 0.38], ["O", 1.3, -2.1, 1.67], ["O", -0.81, 1.19, -2.98], ["O", 3.19, 1.16, -0.39], ["O", 1.91, 0.48, -2.98]], "-2": [["Zr", -0.43, 2.37, 0.29], ["Zr", 2.4, -0.72, 0.27], ["Zr", -0.05, -0.69, -2.47], ["O", -1.5, -1.76, -1.21], ["O", 1.3, -2.07, -1.11], ["Zr", 0.02, -0.59, 2.68], ["O", -2.36, 1.35, -0.42], ["O", -1.64, -1.72, 1.54], ["O", -0.83, 1.28, 2.4], ["Zr", -0.33, -2.88, 0.21], ["Zr", -2.87, -0.57, 0.21], ["O", 1.18, -2.21, 1.55], ["O", 1.92, 0.24, 2.27], ["O", 3.14, 1.05, -0.46], ["O", -0.92, 1.07, -3.04], ["O", 1.2, 3.07, -1.04]]}}}, "notes": {"on all the methods": ["Charges from +4 to −2 were calculated, in a supercell of 96 atoms whose images lie 10.6 Å apart. There, at one mean-value k-point, away from Γ, VASP relaxed 228 defect structures with PBEsol, and then, with r²SCAN, the best at each charge that the defect held. A relaxation stops, often at its first step in the second functional, once it is predicted to gain under 4 meV more in the first or 8 meV in the second (16 after its first step), and that gain is counted. One that runs out of steps may have up to 50 meV left. The size correction (after Kumagai and Oba) uses a static permittivity of 22 to 28 by axis. Of the structures in PBEsol, 68 began from random distortions on the reported site, at charges of +4, +3, +2, +1, 0, −1 and −2. Where PBEsol left other forms near the best there, the lowest few were relaxed in r²SCAN too. Last, 14 in PBEsol began from the best structure of a nearby charge. That stage found no clearly lower state that is counted. Since the first supercell's size can decide between close structures, three more of them, at a charge of +4, were relaxed in r²SCAN in a larger one too. No clearly lower state came of that. Each of two sites of O had its own search through the charges. The numbers here are for the site O1, on which the defect costs least in r²SCAN, to within 0.05 eV, at a charge of 0.", "The levels on the other site are only for information, and are from r²SCAN's energies in the first supercell, counted from HSE06's valence-band top. On O2 it costs 0.16 eV less in mid-gap, and has (+4/+2) at 3.69 eV; (+2/+1) at 4.08 eV; (+1/−2) at 4.50 eV.", "Only the nearest neighbours are listed, so longer bonds may be left out.", "An element's sites are numbered in the order in which the structure lists them.", "Every value leaves out spin–orbit coupling, which in r²SCAN hardly changes the host's gap.", "The host was relaxed with its symmetry kept. On a coarser k-mesh that both codes took, VASP's gap with the supercell's PAW files differs from our DFT code's in HSE06 by +0.004 eV (+0.1%), and in DD-RSH-CAM by +0.013 eV (+0.2%).", "DD-RSH-CAM's share of exact exchange comes from the electronic permittivity in r²SCAN, and wasn't made self-consistent. Fitted to the screening in the random-phase approximation on r²SCAN's bands, its inverse range is 1.49 Å⁻¹.", "The search can still miss a lower structure. In 91 settled defects of a random sample, twelve further random starting structures at each charge that they held lowered the least energy at some Fermi level by over 0.1 eV in 11, in r²SCAN's first supercell. The median of those falls was 0.4 eV (17% of the gap), and the largest 1.9 eV. Counting unstable charges too, 27 of 424 states fell by over 0.1 eV. This record's values include no such further random structures.", "To scale any error here, 0.1 eV is 1.8% of this crystal's gap in HSE06. The tests and other runs of ours that the methods' notes cite mostly used earlier builds of the programs."], "on r²SCAN": ["Aligned by the mean electrostatic potential, HSE06's valence-band top lies 0.73 eV below r²SCAN's, and its conduction-band bottom 0.38 eV above r²SCAN's, whose gap is 4.39 eV with the supercell's settings. Unless it is said below, a deep level stays put while those edges move, so its depth changes by that edge's shift.", "With r²SCAN, VASP also relaxed the states that are stable or nearly so in a larger supercell, of 192 atoms whose images lie 14.4 Å apart, and corrected them likewise. That changed their energies by +0.28 eV at +4, +0.11 eV at +3, +0.01 eV at +2, −0.01 eV at +1, −0.01 eV at 0, −0.02 eV at −1 and 0.00 eV at −2. The results include those changes, while the structures and the relaxation that follows a capture are the first cell's. Any other charge takes the change of the nearest one that was repeated. Counting from the valence-band top, the first cell alone gave (+4/+2) at 3.54 eV; (+2/+1) at 3.85 eV; (+1/0) at 3.88 eV; (0/−2) at 4.44 eV. A still larger cell might move (+4/+2) and the formation energy by up to as much again, either way.", "The level (+4/+2) takes more than one electron at once (negative U), and there the charge +3 lies 0.25 eV higher. The level (0/−2) takes more than one electron at once (negative U), and there the charge −1 lies 0.22 eV higher.", "At a charge of −2, it has 6 Zr at 2.42 to 2.93 Å and 6 O at 2.61 to 2.94 Å, where O had 3 Zr at 2.04 to 2.16 Å and 3 O at 2.54 to 3.00 Å, and lies 0.8 Å off the site. At a charge of 0, it has 1 O at 1.78 Å, where O had 3 Zr at 2.04 to 2.16 Å (of which 3 Zr are now 2.50 to 2.61 Å away), and lies 0.9 Å off the site. At a charge of +1, with one unpaired electron and 47% of the atoms' spin on one Zr, it has 2 O at 1.83 Å, where O had 3 Zr at 2.04 to 2.16 Å (of which 3 Zr are now 2.51 to 2.81 Å away), and lies 1.0 Å off the site. At a charge of +2, it has 2 O at 1.73 to 1.78 Å, where O had 3 Zr at 2.04 to 2.16 Å (of which 3 Zr are now 2.53 to 2.87 Å away), and lies 1.1 Å off the site.", "Of that relaxation, 0.36 eV is the correction for the cell's size, mostly for the ions' polarisation beyond it. The motion and its forces are only those within the cell. By the forces that set off that motion, the phonons' mean energy is 58 meV, and so the Huang–Rhys factor is 18. That makes the band 0.59 eV wide at half its height in the cold, and 0.66 eV at 300 K. The two states' parabolas cross 1.0 eV up, which is the classical barrier to capture without light. Any error in HSE06's gap passes into these energies. That isn't among the levels above, since the state at a charge of +3 misses being stable by 0.25 eV where it comes nearest. Stiff modes rule the phonons' mean energy, so the Huang–Rhys factor is a lower bound. The hole is taken from its band's edge, though by this method it first traps itself in this crystal, by 0.52 eV, which would lower the zero-phonon line by as much. In our tests of an earlier version of this method in GaN, emission peaks were 0.15 to 0.9 eV too low, or 4 to 26% of its gap.", "The search stops at a charge of +4, though the defect may have more electrons to lose. So a level may be missing, and the formation energy too high where the Fermi level is low. Runs beyond it were made, but some didn't settle or moved atoms too far out for this cell.", "These numbers aren't settled, and are only for information. In mid-gap the formation energy came out at 1.91 eV.", "O₂ is taken as no richer than at 1000 K and 1 bar, and all else is at 0 K. With the Fermi level less than 2.27 eV above the valence-band top its energy is below zero, so it would form until it had pushed the Fermi level back.", "The charge +1 is stable by only 0.02 eV, which is within this method's error, so it may not be stable at all. HSE06 often makes so wide a gap too narrow, by a few tenths of an eV or, in the widest, by over 2 eV, so levels may lie further from one edge or both than is given, and one just inside the true gap may be missed. The edges' error also passes into the formation energies of charged states, and of those with a shallow or localised carrier.", "The chemical potentials rest on energies at 0 K in r²SCAN, by our DFT code, of the elements, the host and any competing phases, each relaxed within its symmetry and searched for lower magnetic states in small cells. Those phases were picked from lists of known and predicted crystals by earlier calculations and learned potentials' estimates, so one may have been missed. Unmeasured cells that seem to be only the host with a little of the guest weren't counted."], "on HSE06": ["Our DFT code then relaxed the perfect cell and seven of the defect's structures in HSE06, on the same lattice. The perfect cell's atoms moved by up to 0.02 Å, which gained 0.05 eV, and the defect's structures were given the same moves beforehand. The valence-band top and the gap of 5.53 eV are HSE06's by our DFT code for the crystal's own cell, whose atoms were relaxed likewise, but on a k-mesh and with its symmetry kept. That widened the gap by 0.03 eV.", "At each structure's end our DFT code searched for a lower electronic state, with the net spin free. The atoms were held in that search, so it can miss a state that is lower only once they have moved. For the states that count it found none more than 0.03 eV lower.", "With r²SCAN, VASP also relaxed the states that are stable or nearly so in a larger supercell, of 192 atoms whose images lie 14.4 Å apart, and corrected them likewise. That changed their energies by +0.28 eV at +4, +0.11 eV at +3, +0.01 eV at +2, −0.01 eV at +1, −0.01 eV at 0, −0.02 eV at −1 and 0.00 eV at −2. HSE06 wasn't run in that cell, and its energies at those charges are given the same changes. A still larger cell might move a level by up to as much again, either way. Any other charge takes the change of the nearest one that was repeated.", "As the Fermi level rises through the gap, the defect's charge goes from +4 to +2, then 0, then −2. (+4/+2) lies 3.50 eV above the valence-band top and 2.03 eV below the conduction-band bottom. It takes more than one electron at once (negative U), and there the charge +3 lies 0.28 eV higher. (+2/0) lies 3.96 eV above the valence-band top and 1.57 eV below the conduction-band bottom. It takes more than one electron at once, but there the charge +1 lies 0.02 eV higher, so near that a negative U isn't shown. (0/−2) lies 4.54 eV above the valence-band top and 0.99 eV below the conduction-band bottom. It takes more than one electron at once (negative U), and there the charge −1 lies 0.26 eV higher.", "Counting from the valence-band top, the study from r²SCAN's energies, in HSE06's gap of 5.50 eV on r²SCAN's structure, has (+4/+2) at 3.41 eV; (+2/+1) at 3.84 eV; (+1/0) at 3.87 eV; (0/−2) at 4.45 eV.", "At a charge of −2, it has 6 Zr at 2.42 to 2.91 Å and 6 O at 2.60 to 2.95 Å, where O had 3 Zr at 2.04 to 2.16 Å and 3 O at 2.54 to 3.00 Å, and lies 0.8 Å off the site. At a charge of 0, it has 1 O at 1.78 Å, where O had 3 Zr at 2.04 to 2.16 Å (of which 3 Zr are now 2.49 to 2.61 Å away), and lies 0.9 Å off the site. At a charge of +2, it has 2 O at 1.72 to 1.76 Å, where O had 3 Zr at 2.04 to 2.16 Å (of which 3 Zr are now 2.54 to 2.88 Å away), and lies 1.2 Å off the site.", "The defect's own relaxation in HSE06 gained 0.03 eV at +4, 0.05 eV at +3, 0.05 eV at +2, 0.05 eV at +1, 0.03 eV at 0, 0.04 eV at −1 and 0.02 eV at −2.", "The following capture's numbers are only for information, and aren't settled, since one of its two states isn't counted as stable. At a charge of +2 the defect can capture a hole from the valence-band top, which frees 3.22 eV. Of that relaxation, 0.37 eV is the correction for the cell's size, mostly for the ions' polarisation beyond it. The motion and its forces are only those within the cell. By the forces that set off that motion, the phonons' mean energy is 59 meV, and so the Huang–Rhys factor is 19. That makes the band 0.61 eV wide at half its height in the cold, and 0.67 eV at 300 K. The two states' parabolas cross 0.97 eV up, which is the classical barrier to capture without light. Any error in HSE06's gap passes into these energies. This capture is at the level (+3/+2), 3.22 eV above the valence-band top and 2.31 eV below the conduction-band bottom. That isn't among the levels above, since the state at a charge of +3 misses being stable by 0.28 eV where it comes nearest.", "The search stops at a charge of +4, though the defect may have more electrons to lose. So a level may be missing where the Fermi level is low. Runs beyond it were made, but some didn't settle or moved atoms too far out for this cell.", "HSE06 often makes so wide a gap too narrow, by a few tenths of an eV or, in the widest, by over 2 eV, so levels may lie further from one edge or both than is given, and one just inside the true gap may be missed."], "on DD-RSH-CAM": ["Our DFT code then relaxed the perfect cell and seven of the defect's structures in DD-RSH-CAM, on the same lattice. The perfect cell's atoms moved by up to 0.06 Å, which gained 0.20 eV, and the defect's structures were given the same moves beforehand. The valence-band top and the gap of 6.48 eV are DD-RSH-CAM's by our DFT code for the crystal's own cell, whose atoms were relaxed likewise, but on a k-mesh and with its symmetry kept. That widened the gap by 0.08 eV. DD-RSH-CAM's share of exact exchange falls from 100% at short range to 20% at long range, which is the inverse of the crystal's electronic permittivity, and is half way between at 0.3 Å. Where a band edge is made of d levels whose shell isn't full, DD-RSH-CAM's gap can be far too wide: by 1 to 3 eV in the monoxides from MnO to NiO (Liu et al., 2020, J. Phys.: Condens. Matter 32, 015502). In our tests it is 0.7 eV too wide in TiO₂, whose shell is empty, and in LiCoO₂, whose cobalt has no moment, it is 6.5 eV where HSE06 gives 4.2.", "At each structure's end our DFT code searched for a lower electronic state, with the net spin free. The atoms were held in that search, so it can miss a state that is lower only once they have moved. For the states that count it found none more than 0.03 eV lower.", "With r²SCAN, VASP also relaxed the states that are stable or nearly so in a larger supercell, of 192 atoms whose images lie 14.4 Å apart, and corrected them likewise. That changed their energies by +0.28 eV at +4, +0.11 eV at +3, +0.01 eV at +2, −0.01 eV at +1, −0.01 eV at 0, −0.02 eV at −1 and 0.00 eV at −2. DD-RSH-CAM wasn't run in that cell, and its energies at those charges are given the same changes. A still larger cell might move a level by up to as much again, either way. Any other charge takes the change of the nearest one that was repeated.", "As the Fermi level rises through the gap, the defect's charge goes from +4 to +2, then 0, then −2. (+4/+2) lies 4.21 eV above the valence-band top and 2.27 eV below the conduction-band bottom. It takes more than one electron at once (negative U), and there the charge +3 lies 0.29 eV higher. (+2/0) lies 4.63 eV above the valence-band top and 1.85 eV below the conduction-band bottom. It takes more than one electron at once, but there the charge +1 lies 0.00 eV higher, so near that a negative U isn't shown. (0/−2) lies 5.16 eV above the valence-band top and 1.32 eV below the conduction-band bottom. It takes more than one electron at once (negative U), and there the charge −1 lies 0.27 eV higher.", "Counting from the valence-band top, the study from r²SCAN's energies, in HSE06's gap of 5.5 eV, has (+4/+2) at 3.41 eV; (+2/+1) at 3.84 eV; (+1/0) at 3.87 eV; (0/−2) at 4.45 eV. That puts (+4/+2) 2.09 eV, (+2/+1) 1.66 eV, (+1/0) 1.63 eV and (0/−2) 1.05 eV below HSE06's conduction-band bottom.", "At a charge of −2, it has 6 Zr at 2.43 to 2.93 Å and 7 O at 2.63 to 2.96 Å, where O had 3 Zr at 2.03 to 2.17 Å and 4 O at 2.54 to 3.01 Å, and lies 0.9 Å off the site. At a charge of 0, it has 1 O at 1.76 Å, where O had 3 Zr at 2.03 to 2.17 Å (of which 3 Zr are now 2.50 to 2.60 Å away), and lies 0.9 Å off the site. At a charge of +2, it has 2 O at 1.70 to 1.74 Å, where O had 3 Zr at 2.03 to 2.17 Å (of which 3 Zr are now 2.53 to 2.90 Å away), and lies 1.2 Å off the site.", "The defect's own relaxation in DD-RSH-CAM gained 0.15 eV at +4, 0.19 eV at +3, 0.16 eV at +2, 0.15 eV at +1, 0.10 eV at 0, 0.13 eV at −1 and 0.08 eV at −2.", "The following capture's numbers are only for information, and aren't settled, since one of its two states isn't counted as stable. At a charge of +2 the defect can capture a hole from the valence-band top, which frees 3.92 eV. Of that relaxation, 0.38 eV is the correction for the cell's size, mostly for the ions' polarisation beyond it. The motion and its forces are only those within the cell. By the forces that set off that motion, the phonons' mean energy is 59 meV, and so the Huang–Rhys factor is 20. That makes the band 0.61 eV wide at half its height in the cold, and 0.68 eV at 300 K. The two states' parabolas cross 1.6 eV up, which is the classical barrier to capture without light. Any error in DD-RSH-CAM's gap passes into these energies. This capture is at the level (+3/+2), 3.92 eV above the valence-band top and 2.56 eV below the conduction-band bottom. That isn't among the levels above, since the state at a charge of +3 misses being stable by 0.29 eV where it comes nearest. In that state, with one unpaired electron and 47% of the atoms' spin on one Zr and one Si, it has 3 O at 1.67 to 1.77 Å, where O had 3 Zr at 2.03 to 2.17 Å (of which 3 Zr are now 2.69 to 3.11 Å away), and lies 1.6 Å off the site.", "The search stops at a charge of +4, though the defect may have more electrons to lose. So a level may be missing where the Fermi level is low. Runs beyond it were made, but some didn't settle or moved atoms too far out for this cell."]}, "run_times": ["HSE06 single point, with a search for lower states, in our DFT code, 2 runs (96 atoms): 512 to 1,739 s each on 8 vCPUs (AMD EPYC, Intel Xeon).", "HSE06 relaxation, with a search for lower states, in our DFT code, 8 runs (96 atoms): 405 to 4,239 s each on 8 vCPUs (AMD EPYC, Intel Xeon).", "HSE06 band edges of the host in our DFT code (12 atoms): 16 s on 16 vCPUs (AMD EPYC).", "HSE06 relaxation of the host's own cell in our DFT code (12 atoms): 37 s on 8 vCPUs (AMD EPYC).", "HSE06 band edges of the host in our DFT code (12 atoms): 73 s on 8 vCPUs (Intel Xeon).", "DD-RSH-CAM single point, with a search for lower states, in our DFT code, 2 runs (96 atoms): 825 to 1,552 s each on 8 vCPUs (AMD EPYC, Intel Xeon).", "DD-RSH-CAM relaxation, with a search for lower states, in our DFT code, 8 runs (96 atoms): 855 to 6,564 s each on 8 vCPUs (AMD EPYC, Intel Xeon).", "DD-RSH-CAM band edges of the host in our DFT code (12 atoms): 26 s on 16 vCPUs (AMD EPYC).", "DD-RSH-CAM relaxation of the host's own cell in our DFT code (12 atoms): 79 s on 8 vCPUs (AMD EPYC).", "DD-RSH-CAM band edges of the host in our DFT code (12 atoms): 36 s on 8 vCPUs (AMD EPYC).", "HSE06 single point of a reference in our DFT code, 2 runs (2 atoms): 10 to 11 s each on 8 vCPUs (AMD EPYC).", "r²SCAN single point, with a search for lower states, in our DFT code, 6 runs (96 atoms): 77 to 142 s each on 8 vCPUs (AMD EPYC).", "r²SCAN single point of a reference in our DFT code, 2 runs (2 atoms): 3 to 9 s each on 8 vCPUs (AMD EPYC).", "G₀W₀ of the host in our DFT code (12 atoms): 18 s on 16 vCPUs (AMD EPYC).", "G₀W₀ of a doped supercell in our DFT code, 4 runs (96 atoms): 153 to 267 s each on 16 vCPUs (Intel Xeon)."]}